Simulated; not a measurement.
{"material": "Cr₃Si on AlGaAs₂(001)", "family": "semiconductors under one contact", "design": {"semiconductor": "AlGaAs2", "face": "(001)", "contact": "Cr3Si"}, "name": "Cr₃Si on AlGaAs₂(001)", "semiconductor": "AlGaAs2", "semiconductor_face": "(001)", "contact": "Cr3Si", "contact_structure": "A15", "contact_space_group": "Pm-3n", "spin": "none, so any magnetic order is left out", "terminating_element": null, "segregated_element": null, "method": "Periodic cells of alternating semiconductor and contact, each with two interfaces and its own orientation of the contact, which takes the strain. The learned potential PET-MAD chose each cell's endings and arrangement. Our DFT code then relaxed all but the semiconductor's middle in r²SCAN (PAW, 480 eV). A barrier joins r²SCAN's Fermi level to the bulk's HSE06 band edges through the electrostatic potential in that middle, with spin–orbit coupling in the valence edge. It and the interface energy are means of the cell's two interfaces. The interface energy is against the bulk semiconductor and the strained contact, whose strain energy is the learned potential's, at the chemical potentials given, which are in the middle of any range that is left free, and against the pure element for any added atoms. That with no reservoir has each cell at the potentials that favour it least, of those that the two crystals allow with the difference between the two mixed elements held as given. A relaxation has settled once its forces are under 0.12 eV/Å and the next step promises under 0.03 eV, or once they are under 0.35 eV/Å and two steps have gained under 0.03 eV.", "check_against_measurements": {"summary": "The calculated electron barriers were compared with 84 published values, for cleanly laid metals and a few silicides on 16 semiconductors, and their difference between two semiconductors under one contact was 0.42 eV off (root mean square), or 0.38 eV without two partly finished cases. Diamond, SiC, GaN and ZnO were then set aside, as their barriers had been 0.6 to 1.2 eV off in separate checks of changing the contact, and on the other eleven it was 0.30 eV off, against 0.58 eV for predicting none, with barriers that were 0.16 eV too low on average, and nearly 0.4 eV on ZnS, ZnTe and CdTe. The difference between two contacts on one III–V crystal was worse than predicting none, and so was that between two nitrides or other such compounds on Si or Ge. On Ge, counting a later comparison, six of the seven contacts that were calculated under 0.35 eV measure 0.49 to 0.60. The ordered alloys, InAs, GaSb, AlSb, AlP, BP, BAs, BeTe, CdSe, the polar faces of CdS, compound contacts on any of these but Si and Ge, hole barriers, interface energies and the effect of changing the face are unchecked.", "properties": {"electron barrier": {"bar": "missed, with an error in a change of 0.42 eV, against a bar of 0.40 and 1.50 for predicting no change, once two partly finished cases are counted", "least_change_taken_as_resolved": "0.45 eV"}}, "failed": {"a barrier's change between two contacts on one III–V crystal": "an error in a change of 0.22 eV, against a bar of 0.40 and 0.17 for predicting no change", "a barrier's change between two nitrides or other such compounds on Si or Ge": "an error in a change of 0.36 eV, against a bar of 0.40 and 0.26 for predicting no change"}}, "notes": ["with one cell, the barrier is that of the arrangement found, and another search could give a different one", "arsenic's chemical potential is against its layers as r²SCAN relaxed them, which lie much further apart than in grey arsenic", "every interface is clean and at 0 K; the search lets the outer 3 to 4 Å of each crystal mix, which for a reactive metal can take up most or all of the contact, as that may be only 11 Å thick", "the search is short and can miss the lowest arrangement, and the barriers have no image lowering or band bending", "the k-mesh is shifted to leave out the zone's centre, so states at a band's very edge aren't sampled; a negative barrier means that the Fermi level lies in the band, and its size is rough", "VASP supplied the band edges' small steps from the k-mesh to the true extrema, and the spin–orbit shift", "the two mixed elements' chemical potentials differ as the energies of formation of AlAs and GaAs do, or as nearly as the contact allows", "AlGaAs₂ is an ordered crystal, which stands for the alloy with equal parts", "a parent compound's calculated gap is 0.2 to 0.4 eV too narrow, so this crystal's is probably narrower than the real alloy's"], "caution": "Some of these results are doubtful; see the notes after them.", "electron_barrier_eV": 1.09, "hole_barrier_eV": 0.65, "hse06_band_gap_eV": 1.74, "interface_energy_J_per_m2": 2.26, "interface_energy_with_no_reservoir_J_per_m2": 2.71, "values_are": "means over the cells", "cells_without_a_result": 0, "barrier_standard_error_eV": 0.49, "barrier_standard_error_is": "from the difference between a cell's two interfaces", "chemical_potentials_against_the_elements_eV": {"Al": -0.79, "Ga": -0.45, "As": -0.45, "Cr": -0.23, "Si": -0.7}, "cells": [{"contact_face": "(100)", "contact_strains_percent": [0.2, 0.2], "area_angstrom2": 80.6, "formula": "Al19As47Cr64Ga20Si20", "electron_barrier_eV": 1.09, "hole_barrier_eV": 0.65, "interface_energy_J_per_m2": 2.26, "rough_electron_barriers_at_the_semiconductors_upper_and_lower_faces_from_the_field_in_its_middle_eV": [0.6, 1.58], "k_mesh": [4, 4, 1], "largest_force_eV_per_angstrom": 0.066, "relaxation_settled": true, "thickest_mixed_layer_angstrom": 0.0, "contact_atoms": 84, "contact_atoms_over_3.6_angstrom_from_the_semiconductors": 53, "structure_from_the_learned_potential": {"lattice_angstrom": [[4.015, 8.029, 0.0], [-8.029, 4.015, 0.0], [0.043, -5.027, 36.626]], "species": ["Cr", "Cr", "Cr", "Cr", "Cr", "Cr", "Cr", "Cr", "Cr", "Si", "Cr", "Cr", "Si", "Si", "Cr", "Si", "Cr", "Cr", "Cr", "Cr", "As", "As", "As", "As", "As", "As", "Al", "Al", "Al", "Al", "As", "As", "As", "As", "As", "Ga", "Ga", "Ga", "Ga", "Ga", "As", "As", "As", "As", "As", "Al", "Al", "Al", "Al", "Al", "As", "As", "As", "As", "As", "Ga", "Ga", "Ga", "Ga", "Ga", "As", "As", "As", "As", "As", "Al", "Al", "Al", "Al", "Al", "As", "As", "As", "As", "As", "Ga", "Ga", "Ga", "Ga", "Ga", "As", "As", "As", "As", "As", "Al", "Al", "Al", "Al", "Al", "As", "As", "As", "As", "As", "Ga", "Ga", "Ga", "Ga", "Ga", "As", "As", "As", "As", "As", "As", "Cr", "Cr", "Cr", "Cr", "Cr", "Cr", "Si", "Si", "Cr", "Cr", "Cr", "Cr", "Si", "Si", "Cr", "Cr", "Cr", "Cr", "Cr", "Cr", "Si", "Si", "Si", "Si", "Cr", "Cr", "Cr", "Cr", "Cr", "Cr", "Cr", "Cr", "Cr", "Cr", "Cr", "Cr", "Si", "Si", "Si", "Si", "Cr", "Cr", "Cr", "Cr", "Cr", "Cr", "Cr", "Cr", "Cr", "Cr", "Cr", "Cr", "Si", "Si", "Si", "Si", "Cr", "Cr", "Cr", "Cr", "Cr", "Cr", "Cr", "Cr"], "cartesian_positions_angstrom": [[1.96, 9.047, -14.887], [-2.057, 11.026, -14.88], [-0.024, 5.034, -14.832], [-4.087, 7.028, -14.822], [-4.121, 9.596, -13.917], [-2.162, 3.55, -13.915], [2.054, 6.523, -13.882], [-6.17, 5.553, -13.868], [0.024, 2.478, -13.868], [-2.09, 5.977, -13.849], [-4.024, 4.463, -13.834], [-1.997, 8.474, -13.801], [1.969, 4.035, -13.77], [3.968, 8.041, -13.758], [-0.076, 7.544, -13.733], [-0.063, 10.02, -13.717], [-1.979, 1.144, -12.741], [-2.096, 11.01, -12.724], [0.053, 5.098, -12.596], [-4.115, 7.033, -12.584], [-1.168, 3.216, -11.747], [-3.222, 9.115, -11.718], [-1.557, 6.879, -11.691], [-5.141, 4.871, -11.672], [1.394, 7.226, -11.619], [1.911, 3.983, -11.152], [-1.994, 10.435, -10.014], [-2.008, 1.708, -10.012], [-5.968, 6.111, -9.633], [1.96, 5.869, -9.592], [0.002, 10.034, -8.616], [-3.787, 6.087, -8.627], [-0.218, 5.962, -8.596], [-0.074, 1.902, -8.474], [-3.924, 10.141, -8.46], [-3.984, 4.133, -7.171], [-0.031, 7.921, -7.158], [-0.022, 4.057, -7.108], [-3.982, 7.976, -7.113], [4.008, 8.029, -6.957], [-5.969, 4.012, -5.657], [2.014, 4.015, -5.681], [1.954, 8.034, -5.649], [-2.022, 4.003, -5.665], [-1.993, 8.039, -5.659], [-2.007, 10.037, -4.256], [-6.022, 6.022, -4.256], [2.007, 6.022, -4.256], [-2.007, 2.007, -4.256], [-2.007, 6.022, -4.256], [0.0, 10.037, -2.844], [-4.015, 6.022, -2.844], [-4.015, 10.037, -2.844], [0.0, 2.007, -2.844], [0.0, 6.022, -2.844], [-4.015, 4.015, -1.422], [-4.015, 8.029, -1.422], [0.0, 0.0, -1.422], [0.0, 4.015, -1.422], [0.0, 8.029, -1.422], [-6.022, 4.015, 0.0], [2.007, 4.015, 0.0], [2.007, 8.029, 0.0], [-2.007, 4.015, 0.0], [-2.007, 8.029, 0.0], [-2.007, 10.037, 1.411], [-6.022, 6.022, 1.411], [2.007, 6.022, 1.411], [-2.007, 2.007, 1.411], [-2.007, 6.022, 1.411], [0.0, 10.037, 2.822], [-4.015, 6.022, 2.822], [-4.015, 10.037, 2.822], [0.0, 2.007, 2.822], [0.0, 6.022, 2.822], [-4.015, 4.015, 4.245], [-4.015, 8.029, 4.245], [0.0, 0.0, 4.245], [0.0, 4.015, 4.245], [0.0, 8.029, 4.245], [-6.007, 4.056, 5.678], [2.008, 4.011, 5.677], [1.993, 7.978, 5.677], [-2.014, 4.039, 5.685], [-2.0, 7.998, 5.685], [-2.023, 1.987, 7.005], [-1.994, 10.048, 7.008], [-6.029, 6.058, 7.12], [2.013, 5.977, 7.123], [-2.008, 6.018, 7.158], [-0.073, 1.944, 8.449], [-0.0, 10.026, 8.444], [-3.944, 10.08, 8.454], [-4.039, 6.151, 8.617], [0.022, 5.875, 8.618], [-4.063, 4.032, 9.819], [0.046, 7.992, 9.824], [4.013, 8.021, 9.998], [-0.332, 3.798, 10.046], [-3.694, 8.225, 10.052], [-1.67, 8.067, 11.568], [-2.355, 3.961, 11.568], [0.759, 2.303, 11.796], [-4.777, 9.742, 11.798], [-5.585, 3.832, 11.802], [1.563, 8.206, 11.806], [-0.002, 0.0, 12.488], [-4.017, 2.005, 12.759], [-2.008, 6.016, 12.845], [2.007, 4.013, 12.858], [-5.981, 5.459, 13.825], [1.962, 6.581, 13.825], [0.006, 5.032, 13.832], [-4.025, 7.005, 13.832], [0.039, 7.53, 13.853], [-4.058, 4.508, 13.856], [-1.95, 3.495, 13.936], [-2.068, 8.545, 13.936], [-2.079, 10.98, 13.988], [-1.941, 1.062, 13.992], [-3.959, 9.481, 14.017], [-0.058, 2.555, 14.019], [-0.003, 10.034, 14.904], [-2.01, 6.017, 14.945], [2.005, 4.009, 14.949], [4.013, 8.027, 14.976], [1.023, 1.993, 16.11], [-3.018, 4.01, 16.103], [2.985, 6.03, 16.107], [-1.003, 8.024, 16.1], [-5.516, 4.003, 16.122], [-1.507, 2.018, 16.184], [-3.526, 8.012, 16.129], [0.494, 6.019, 16.095], [-4.515, 6.014, 16.093], [-0.495, 4.024, 16.133], [-2.513, 10.017, 16.182], [1.494, 8.033, 16.124], [4.01, 8.025, 17.225], [-0.004, 10.029, 17.271], [2.001, 4.009, 17.271], [-2.01, 6.013, 17.266], [-2.013, 11.045, 18.357], [2.008, 9.025, 18.362], [-4.02, 7.017, 18.34], [-0.003, 5.014, 18.357], [0.001, 2.504, 18.362], [-4.014, 4.511, 18.352], [2.002, 6.519, 18.351], [-2.01, 8.523, 18.356], [-6.028, 5.518, 18.357], [-2.011, 3.51, 18.362], [-4.022, 9.531, 18.352], [-0.009, 7.521, 18.35], [4.014, 8.03, 19.474], [-0.006, 10.028, 19.454], [2.002, 4.008, 19.444], [-2.013, 6.011, 19.446], [0.993, 2.011, 20.615], [-3.008, 3.992, 20.599], [3.015, 6.024, 20.587], [-1.009, 8.021, 20.603], [-5.529, 4.003, 20.569], [-1.507, 1.991, 20.598], [-3.525, 8.013, 20.576], [0.487, 5.998, 20.592], [-4.508, 6.031, 20.569], [-0.501, 4.012, 20.618], [-2.506, 10.044, 20.576], [1.494, 8.023, 20.552]]}, "structure_relaxed_in_r2scan": {"lattice_angstrom": [[4.015, 8.029, 0.0], [-8.029, 4.015, 0.0], [0.041, -5.051, 36.63]], "species": ["Cr", "Cr", "Cr", "Cr", "Cr", "Cr", "Cr", "Cr", "Cr", "Si", "Cr", "Cr", "Si", "Si", "Cr", "Si", "Cr", "Cr", "Cr", "Cr", "As", "As", "As", "As", "As", "As", "Al", "Al", "Al", "Al", "As", "As", "As", "As", "As", "Ga", "Ga", "Ga", "Ga", "Ga", "As", "As", "As", "As", "As", "Al", "Al", "Al", "Al", "Al", "As", "As", "As", "As", "As", "Ga", "Ga", "Ga", "Ga", "Ga", "As", "As", "As", "As", "As", "Al", "Al", "Al", "Al", "Al", "As", "As", "As", "As", "As", "Ga", "Ga", "Ga", "Ga", "Ga", "As", "As", "As", "As", "As", "Al", "Al", "Al", "Al", "Al", "As", "As", "As", "As", "As", "Ga", "Ga", "Ga", "Ga", "Ga", "As", "As", "As", "As", "As", "As", "Cr", "Cr", "Cr", "Cr", "Cr", "Cr", "Si", "Si", "Cr", "Cr", "Cr", "Cr", "Si", "Si", "Cr", "Cr", "Cr", "Cr", "Cr", "Cr", "Si", "Si", "Si", "Si", "Cr", "Cr", "Cr", "Cr", "Cr", "Cr", "Cr", "Cr", "Cr", "Cr", "Cr", "Cr", "Si", "Si", "Si", "Si", "Cr", "Cr", "Cr", "Cr", "Cr", "Cr", "Cr", "Cr", "Cr", "Cr", "Cr", "Cr", "Si", "Si", "Si", "Si", "Cr", "Cr", "Cr", "Cr", "Cr", "Cr", "Cr", "Cr"], "cartesian_positions_angstrom": [[1.966, 9.088, -14.89], [-2.057, 11.063, -14.874], [-0.033, 5.039, -14.834], [-4.092, 7.044, -14.821], [-4.115, 9.611, -13.898], [-2.161, 3.595, -13.911], [2.043, 6.554, -13.862], [-6.175, 5.59, -13.86], [0.032, 2.517, -13.845], [-2.074, 6.015, -13.812], [-4.002, 4.495, -13.824], [-2.007, 8.507, -13.813], [1.974, 4.075, -13.746], [3.967, 8.071, -13.71], [-0.046, 7.563, -13.742], [-0.072, 10.036, -13.673], [-1.982, 1.199, -12.716], [-2.108, 11.016, -12.691], [0.029, 5.114, -12.622], [-4.106, 7.022, -12.63], [-1.21, 3.254, -11.726], [-3.264, 9.131, -11.701], [-1.514, 7.012, -11.677], [-5.154, 4.863, -11.658], [1.429, 7.306, -11.575], [1.887, 3.97, -11.155], [-1.982, 10.387, -9.974], [-1.993, 1.69, -10.002], [-5.959, 6.099, -9.62], [1.958, 5.88, -9.6], [0.02, 10.024, -8.599], [-3.771, 6.076, -8.607], [-0.227, 5.959, -8.592], [-0.065, 1.891, -8.462], [-3.927, 10.12, -8.438], [-3.981, 4.12, -7.163], [-0.026, 7.916, -7.152], [-0.021, 4.06, -7.102], [-3.983, 7.957, -7.092], [4.011, 8.02, -6.943], [-5.966, 4.012, -5.654], [2.01, 4.012, -5.68], [1.953, 8.031, -5.647], [-2.018, 3.999, -5.663], [-1.988, 8.04, -5.656], [-2.007, 10.037, -4.256], [-6.022, 6.022, -4.256], [2.007, 6.022, -4.256], [-2.007, 2.007, -4.256], [-2.007, 6.022, -4.256], [0.0, 10.037, -2.844], [-4.015, 6.022, -2.844], [-4.015, 10.037, -2.844], [0.0, 2.007, -2.844], [0.0, 6.022, -2.844], [-4.015, 4.015, -1.422], [-4.015, 8.029, -1.422], [0.0, 0.0, -1.422], [0.0, 4.015, -1.422], [0.0, 8.029, -1.422], [-6.022, 4.015, 0.0], [2.007, 4.015, 0.0], [2.007, 8.029, 0.0], [-2.007, 4.015, 0.0], [-2.007, 8.029, 0.0], [-2.007, 10.037, 1.411], [-6.022, 6.022, 1.411], [2.007, 6.022, 1.411], [-2.007, 2.007, 1.411], [-2.007, 6.022, 1.411], [0.0, 10.037, 2.822], [-4.015, 6.022, 2.822], [-4.015, 10.037, 2.822], [0.0, 2.007, 2.822], [0.0, 6.022, 2.822], [-4.015, 4.015, 4.245], [-4.015, 8.029, 4.245], [0.0, 0.0, 4.245], [0.0, 4.015, 4.245], [0.0, 8.029, 4.245], [-6.006, 4.049, 5.669], [2.007, 4.014, 5.667], [1.99, 7.994, 5.669], [-2.016, 4.032, 5.681], [-1.999, 8.01, 5.68], [-2.036, 1.989, 7.024], [-1.981, 10.053, 7.023], [-6.026, 6.052, 7.098], [2.005, 5.991, 7.098], [-2.01, 6.021, 7.137], [-0.056, 1.944, 8.442], [-0.002, 10.035, 8.483], [-3.963, 10.099, 8.44], [-4.043, 6.165, 8.583], [0.022, 5.878, 8.582], [-4.032, 4.074, 9.841], [0.008, 7.967, 9.843], [4.011, 8.027, 9.997], [-0.293, 3.816, 10.022], [-3.729, 8.228, 10.02], [-1.745, 8.055, 11.527], [-2.282, 3.973, 11.526], [0.766, 2.276, 11.81], [-4.8, 9.764, 11.806], [-5.547, 3.87, 11.799], [1.521, 8.174, 11.801], [-0.006, -0.002, 12.483], [-4.02, 2.006, 12.759], [-2.017, 6.015, 12.832], [2.001, 4.013, 12.835], [-5.993, 5.454, 13.827], [1.962, 6.587, 13.831], [0.004, 5.051, 13.81], [-4.034, 6.984, 13.813], [0.021, 7.533, 13.906], [-4.047, 4.504, 13.904], [-1.984, 3.513, 13.918], [-2.047, 8.527, 13.915], [-2.074, 10.966, 13.958], [-1.956, 1.074, 13.963], [-3.956, 9.481, 14.012], [-0.071, 2.557, 14.014], [-0.008, 10.034, 14.937], [-2.013, 6.02, 14.989], [2.0, 4.013, 14.961], [4.007, 8.026, 14.949], [1.011, 1.993, 16.108], [-3.008, 4.008, 16.123], [2.988, 6.03, 16.11], [-1.024, 8.031, 16.122], [-5.514, 3.997, 16.125], [-1.515, 2.021, 16.181], [-3.534, 8.006, 16.129], [0.49, 6.024, 16.1], [-4.52, 6.013, 16.102], [-0.496, 4.03, 16.132], [-2.515, 10.023, 16.176], [1.483, 8.04, 16.129], [4.01, 8.029, 17.222], [-0.008, 10.034, 17.264], [1.999, 4.008, 17.26], [-2.017, 6.017, 17.262], [-2.02, 11.042, 18.361], [2.006, 9.026, 18.361], [-4.023, 7.021, 18.356], [-0.005, 5.018, 18.366], [-0.002, 2.503, 18.365], [-4.018, 4.512, 18.358], [2.001, 6.522, 18.361], [-2.011, 8.521, 18.38], [-6.033, 5.519, 18.362], [-2.012, 3.51, 18.386], [-4.03, 9.536, 18.352], [-0.016, 7.528, 18.356], [4.01, 8.032, 19.48], [-0.008, 10.031, 19.466], [1.994, 4.006, 19.465], [-2.011, 6.016, 19.474], [0.99, 2.001, 20.636], [-3.02, 4.002, 20.615], [3.013, 6.023, 20.599], [-1.007, 8.022, 20.626], [-5.533, 3.998, 20.575], [-1.518, 1.992, 20.602], [-3.529, 8.013, 20.589], [0.483, 5.994, 20.6], [-4.513, 6.039, 20.588], [-0.505, 4.014, 20.634], [-2.504, 10.049, 20.58], [1.499, 8.038, 20.551]]}}], "notes_on_the_results": {"notes": ["in cell 1 the two interfaces together are rich in the semiconductor's anions, as the search could choose among a face's endings and add atoms; a real contact with fewer to draw on could have another barrier", "the search could add or remove atoms at the chemical potentials given, as if from a reservoir, and the interface energy includes what that gained; had the two crystals been their only source, with pure elements left over or the alloy's proportions shifted, the same cells would give 2.71 J/m², or less if those elements reacted in turn", "along (001) this ordered alloy is a stack of pure planes, and the search tried only three of each face's four endings, so which parent compound's layer meets the contact, and a surplus of up to a plane, may come from that limit or from only a slight preference"]}, "run_times": ["structure search with the learned potential PET-MAD (170 atoms): 942 s on 16 vCPUs (AMD EPYC).", "r²SCAN relaxation in our DFT code (170 atoms): 400 s on 16 vCPUs (AMD EPYC).", "r²SCAN single point in our DFT code (170 atoms): 375 s on 60 vCPUs (AMD EPYC)."]}